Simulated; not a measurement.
{"formula": "Ti3Te", "space_group": "Pm-3n", "property": "magnetic ground state among collinear orders", "method": {"name": "r²SCAN", "program": "dft", "known_error": "On metals with no moment on V to Ni or in an f shell in our tests, it told rightly whether a magnet has a net moment or is an antiferromagnet in 4 of 7, gave moments to 7 of 18 that have no magnetic order, and made weak magnets' moments several times too large. Its competing phases and elements may have used any of our builds. Put on one zero, their energies agreed within 0.13 meV per atom in nine of ten, but about one magnetic run in fifty ended in another state."}, "notes": ["The moments are spins alone, and a site's is that within a sphere whose radius is about 0.4 of its atom's shortest bond.", "The values with spin–orbit coupling rest on a further run, with no atom moved and the spins started along c. All the others leave it out."], "caution": "Some of these results are doubtful; see the notes after them.", "structure": {"cell": {"a": 5.189}, "sites": [["Ti", "6c", 0.25, 0, 0.5], ["Te", "2a", 0, 0, 0]], "relaxed_in": "r²SCAN", "starting_structure": "a calculated one from the Alexandria database"}, "values": {"magnetic_order": "ferromagnetic", "kind_of_order_is_decided_in_this_method": false, "net_moment_μB_per_formula_unit": 1.39, "magnetisation_T": 0.23, "site_moments_μB": {"Ti": 0.32}, "spin_polarisation_at_fermi_level_percent": -28, "with_spin_orbit": {"sizes_of_spin_moments_μB": {"Ti": 0.34}, "net_spin_moment_μB_per_formula_unit": 1.46}, "without_it_on_the_same_k_points": {"sizes_of_spin_moments_μB": {"Ti": 0.34}, "net_spin_moment_μB_per_formula_unit": 1.46}, "list_of_orders": [{"order": "parallel spins", "energy_meV_per_magnetic_atom": 0}, {"order": "parallel spins (0.2 μB on Ti)", "energy_meV_per_magnetic_atom": 1.4}, {"order": "spins opposed in half of the Ti–Ti pairs at 2.59 Å and half of the bridged Ti–Ti pairs at 5.80 Å", "energy_meV_per_magnetic_atom": 1.7}]}, "ground_state": {"method": "r²SCAN", "program": "dft", "energy_above_hull_meV_per_atom": 71}, "notes_on_the_results": {"notes": ["By their coarse meshes of k-points, the list's energies can be several meV off.", "The polarisation is averaged over about 0.1 eV, and is negative since it favours the minority spin.", "Another structure of this formula, one built by analogy with a form of Zr₃Te, in space group I-4, lies 47 meV per atom below the crystal.", "The magnetic order is undecided, since the lowest states are too close to rank with confidence. One of them has a net moment of 0.8 μB per formula unit, and the values are for another. The pairs that Te bridges at over 140° are Ti–Te–Ti at 5.80 Å (180°). DFT often gives a metal weak moments that the real one lacks, so this one's may not be real.", "This is the lowest state found from ten collinear starts. The list's distances and energies, per Ti, are from rougher runs with fewer k-points, on the structure relaxed from parallel spins. With the full k-points, and relaxed only where that promised a gain, the best other state lies 1.5 meV per Ti higher. The list leaves out the state without moments, which lies at +2.6."]}}